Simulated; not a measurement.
{"material": "amorphous Si₀.₈La₀.₂O₁.₉ on monolayer MoTe₂", "family": "amorphous insulators on monolayer channels", "design": {"channel": "MoTe2", "host": "Si", "guest": "La", "share": 0.2, "nitrogen": 0}, "what": "one periodic stack of amorphous Si₀.₈La₀.₂O₁.₉ and monolayer MoTe₂, with two interfaces", "formula": "La10Mo12H8O99Si40Te24", "method": "A stack is periodic, with one perfect trigonal prismatic sheet of 12 formula units between the two faces of a film of the insulator. The film was melted and quenched alone by the learned potential PET-MAD, with every mass set to 25 u, and four hydrogens on each face, which extra anions balance (two H₂O in an oxide). Restraints kept it within 21 Å, the anions apart, and each hydrogen on an anion near its face. That potential, with D3's dispersion, laid the sheet on the film and set the stack's height. Then r²SCAN+rVV10 relaxed its atoms for up to about eight steps at Γ, and r²SCAN at one other k-point lined up the sheet and the film's middle by the potentials at their atoms. The insulator's edges are medians over 6 cells of the glass alone, which PET-MAD quenched and r²SCAN relaxed. They are from PBE0 with 1/ε∞ of exact exchange, in one snapshot of PET-MAD's zero-point and 300 K vibrations. The sheet is cut from the 2H crystal, as r²SCAN+rVV10 relaxes that. Its edges are the free sheet's in HSE06, each moved as spin–orbit coupling moves r²SCAN's. The code is our DFT code, but for the crystal, the spin–orbit shifts and the glass's ε∞, which are VASP's.", "check_against_measurements": {"summary": "This method failed its check, against 20 barriers for holes by photoemission on MoS₂ and WS₂ of one or more layers. A change of insulator was 1.31 eV off (root mean square), where 0.5 was allowed and predicting no change gives 1.28. The values were 1.0 eV off, and the worst, one each of TiO₂ and ZnO, 2.5 eV. Three changes of channel on silica were 0.95 eV off, against 0.57. Six conduction edges by internal photoemission were from 0.4 eV too low to 1.4 eV too high. These figures are from before hydrogen was tethered to the anions in the melt. The channel's gap, which the barrier for electrons subtracts, is unchecked, as are the density, the permittivity and the bonds.", "properties": {}}, "caveats": ["The barriers rest on the dipoles of the film's faces, which the potential and the assumed amount of hydrogen set, and the standard errors leave that out. The potential feels no long-range field, and nothing keeps a film unpolarised. So a stack's barriers are for the film's middle, between faces whose own can differ by 2 eV. An insulator that is grown on a sheet may meet it quite differently, and its screening of the sheet's gap isn't included.", "A stack has a gap if r²SCAN gives it over 0.3 eV at its one k-point. The others are averaged in, and the mean is unsound if they are the majority.", "By our own rule, a cell is partly crystallised if its cations' strongest Bragg peak is over half a perfect crystal's. Glassy ones have 0.15 to 0.4 of it, and some lie between.", "The hybrid's gaps of these glasses can miss those of real films by about 2 eV either way. Silica's is 9.9 eV against a measured 8.9 (Afanas'ev and Stesmans, 2000).", "The quick quench leaves defects in some films, such as molecules of water, or silicon with under four anions."], "against_photoemission": "This very pair wasn't compared. In the check's SiO₂ on multilayer MoTe₂, the insulator's conduction edge over the channel's valence edge is 0.28 eV below one group's measured value. This design may miss by another amount.", "this_stack": {"electron_barrier_ev": 2.355, "hole_barrier_ev": 4.442, "r2scan_gap_at_one_k_point_ev": 1.535}, "mean_of_all_stacks": {"electron_barrier_ev": 2.299, "hole_barrier_ev": 4.497, "percent_with_a_gap": 100.0}, "partly_crystallised": false, "strongest_bragg_peak_of_the_cations": 0.162, "closest_pair_across_without_hydrogen": {"atoms": "Te–O", "angstrom": 3.2}, "hydrogens_on_no_anion": 0, "oxygens_with_two_or_more_hydrogens": 0, "silicons_with_under_four_anions": 0, "quench_ps": 13.8, "structure_from_learned_potential": {"lattice_angstrom": [[12.271, 0.0, 0.0], [-6.135, 10.627, 0.0], [0.0, 0.0, 27.116]], "sites_fractional": [["Mo", 0.1631, 0.6623, 0.066], ["Te", 0.8315, 0.3294, 0.9994], ["Te", 0.8301, 0.3294, 0.1305], ["Mo", 0.3302, 0.9962, 0.0664], ["Te", 0.9972, 0.6637, 0.9997], ["Te", 0.9966, 0.6618, 0.1324], ["Mo", 0.1635, 0.1621, 0.0681], ["Te", 0.8305, 0.8299, 0.9999], ["Te", 0.8306, 0.83, 0.133], ["Mo", 0.3296, 0.4955, 0.0671], ["Te", 0.9989, 0.1625, 0.0013], ["Te", 0.9962, 0.1632, 0.1333], ["Mo", 0.4968, 0.83, 0.0663], ["Te", 0.1647, 0.4958, 0.9998], ["Te", 0.1633, 0.4966, 0.1328], ["Mo", 0.4968, 0.33, 0.0664], ["Te", 0.1632, 0.9964, 0.0008], ["Te", 0.1638, 0.9948, 0.1335], ["Mo", 0.6645, 0.6635, 0.0666], ["Te", 0.3273, 0.3266, 0.0018], ["Te", 0.3313, 0.33, 0.1337], ["Mo", 0.8301, 0.9961, 0.0666], ["Te", 0.4966, 0.6625, 0.0007], ["Te", 0.4973, 0.6634, 0.1326], ["Mo", 0.6631, 0.1624, 0.0651], ["Te", 0.3303, 0.8297, 0.0], ["Te", 0.329, 0.8285, 0.1323], ["Mo", 0.8306, 0.497, 0.0654], ["Te", 0.4957, 0.1627, 0.9997], ["Te", 0.4977, 0.1639, 0.1319], ["Mo", 0.9966, 0.8292, 0.0667], ["Te", 0.6628, 0.4962, 0.9998], ["Te", 0.6645, 0.4963, 0.1323], ["Mo", 0.9986, 0.3301, 0.0662], ["Te", 0.6636, 0.9947, 0.9995], ["Te", 0.6628, 0.9974, 0.1321], ["O", 0.4434, 0.4006, 0.5825], ["O", 0.822, 0.863, 0.846], ["Si", 0.0587, 0.7659, 0.7974], ["O", 0.3749, 0.9676, 0.5693], ["O", 0.9239, 0.3085, 0.4042], ["Si", 0.6446, 0.0466, 0.4534], ["O", 0.7063, 0.9239, 0.5595], ["O", 0.6313, 0.7624, 0.3971], ["O", 0.0908, 0.4464, 0.78], ["La", 0.4911, 0.5324, 0.6614], ["O", 0.1102, 0.6656, 0.8031], ["La", 0.3271, 0.9977, 0.7363], ["Si", 0.2558, 0.6295, 0.642], ["O", 0.8106, 0.33, 0.5386], ["Si", 0.5295, 0.7666, 0.4314], ["O", 0.9878, 0.7361, 0.7409], ["O", 0.6696, 0.4391, 0.5536], ["Si", 0.2979, 0.5399, 0.3866], ["O", 0.2981, 0.107, 0.6287], ["O", 0.3602, 0.2631, 0.3577], ["O", 0.7578, 0.2027, 0.6231], ["O", 0.337, 0.1237, 0.2774], ["O", 0.1627, 0.5441, 0.8703], ["O", 0.3881, 0.3196, 0.4933], ["Si", 0.8271, 0.1164, 0.7493], ["O", 0.0725, 0.3249, 0.6943], ["Si", 0.4085, 0.0889, 0.6059], ["O", 0.8181, 0.3368, 0.2464], ["Si", 0.0632, 0.2898, 0.5455], ["Si", 0.1434, 0.0286, 0.6326], ["O", 0.8706, 0.4416, 0.6214], ["O", 0.394, 0.4941, 0.3675], ["O", 0.8741, 0.2699, 0.7465], ["O", 0.069, 0.3855, 0.5048], ["O", 0.9907, 0.3112, 0.5924], ["O", 0.9589, 0.1753, 0.2689], ["Si", 0.7839, 0.9743, 0.8516], ["Si", 0.3017, 0.8109, 0.5674], ["La", 0.7539, 0.6587, 0.7872], ["Si", 0.0701, 0.1901, 0.701], ["O", 0.3652, 0.5232, 0.5227], ["Si", 0.5367, 0.328, 0.7735], ["O", 0.3152, 0.377, 0.8179], ["Si", 0.3461, 0.3838, 0.5355], ["O", 0.4028, 0.8848, 0.748], ["O", 0.7009, 0.3823, 0.4668], ["O", 0.6888, 0.6352, 0.6946], ["O", 0.0219, 0.1766, 0.4365], ["Si", 0.8638, 0.3205, 0.5926], ["O", 0.6669, 0.1532, 0.4117], ["O", 0.785, 0.5044, 0.2945], ["Si", 0.3235, 0.2391, 0.2972], ["O", 0.9693, 0.1431, 0.5307], ["O", 0.499, 0.087, 0.6479], ["O", 0.6989, 0.8276, 0.6446], ["O", 0.2371, 0.6214, 0.7017], ["O", 0.0881, 0.2819, 0.3492], ["O", 0.7328, 0.9772, 0.2613], ["O", 0.0047, 0.802, 0.4295], ["O", 0.1736, 0.2159, 0.7446], ["La", 0.9748, 0.8117, 0.5241], ["O", 0.2018, 0.3049, 0.5563], ["La", 0.5611, 0.8636, 0.7717], ["O", 0.2328, 0.5705, 0.3413], ["O", 0.6355, 0.9062, 0.8522], ["Si", 0.9197, 0.0786, 0.4775], ["O", 0.9777, 0.4848, 0.7038], ["O", 0.8396, 0.6208, 0.3811], ["O", 0.4258, 0.3409, 0.7409], ["O", 0.5468, 0.9078, 0.4328], ["Si", 0.7785, 0.4391, 0.5176], ["La", 0.675, 0.2601, 0.6964], ["O", 0.3792, 0.6669, 0.4183], ["O", 0.308, 0.4583, 0.7278], ["O", 0.1733, 0.7593, 0.5382], ["O", 0.1334, 0.9234, 0.6755], ["La", 0.5107, 0.2355, 0.4685], ["O", 0.0556, 0.7504, 0.3365], ["O", 0.6885, 0.0595, 0.7276], ["La", 0.6169, 0.0299, 0.5793], ["O", 0.5812, 0.0822, 0.4982], ["O", 0.4771, 0.6825, 0.7179], ["O", 0.5542, 0.5782, 0.8186], ["O", 0.6755, 0.4296, 0.756], ["O", 0.7443, 0.8334, 0.7443], ["Si", 0.7567, 0.7877, 0.6904], ["O", 0.9111, 0.945, 0.472], ["Si", 0.0016, 0.7908, 0.686], ["Si", 0.053, 0.3003, 0.405], ["O", 0.782, 0.064, 0.4648], ["O", 0.313, 0.6324, 0.7924], ["Si", 0.4591, 0.6707, 0.5347], ["O", 0.0484, 0.6094, 0.4123], ["O", 0.306, 0.8962, 0.3189], ["O", 0.4361, 0.3857, 0.2854], ["O", 0.939, 0.7269, 0.8316], ["O", 0.4439, 0.0113, 0.2381], ["O", 0.1935, 0.2271, 0.2783], ["O", 0.3349, 0.5671, 0.6252], ["O", 0.3901, 0.7579, 0.541], ["O", 0.9918, 0.6804, 0.6496], ["Si", 0.1664, 0.7849, 0.2973], ["O", 0.5064, 0.3444, 0.831], ["Si", 0.3008, 0.3433, 0.76], ["Si", 0.738, 0.5638, 0.337], ["O", 0.1802, 0.4347, 0.4198], ["O", 0.1392, 0.417, 0.2676], ["Si", 0.4551, 0.4159, 0.3454], ["Si", 0.4587, 0.446, 0.8426], ["Si", 0.0951, 0.2761, 0.2899], ["Si", 0.9957, 0.6955, 0.3925], ["Si", 0.8379, 0.4068, 0.2988], ["Si", 0.7027, 0.8042, 0.5847], ["O", 0.6002, 0.4693, 0.3611], ["O", 0.984, 0.4682, 0.3137], ["Si", 0.7896, 0.2235, 0.3758], ["Si", 0.1671, 0.5765, 0.8122], ["O", 0.796, 0.1193, 0.3422], ["O", 0.4892, 0.209, 0.5671], ["O", 0.105, 0.129, 0.6551], ["O", 0.7568, 0.3138, 0.3432], ["Si", 0.3353, 0.603, 0.7359], ["Si", 0.9922, 0.5495, 0.6498], ["O", 0.9276, 0.0943, 0.7176], ["La", 0.8419, 0.8468, 0.3924], ["O", 0.7309, 0.6832, 0.3139], ["Si", 0.3225, 0.9866, 0.2706], ["O", 0.9062, 0.5718, 0.514], ["O", 0.3076, 0.7765, 0.625], ["O", 0.112, 0.5627, 0.6203], ["Si", 0.551, 0.3567, 0.5892], ["O", 0.1639, 0.662, 0.2726], ["O", 0.5551, 0.6832, 0.5788], ["Si", 0.1303, 0.5279, 0.2979], ["O", 0.5794, 0.3644, 0.6463], ["O", 0.1739, 0.9057, 0.7947], ["La", 0.098, 0.574, 0.4872], ["Si", 0.8461, 0.0578, 0.3004], ["O", 0.5479, 0.7309, 0.4871], ["O", 0.9022, 0.8352, 0.6744], ["O", 0.0826, 0.9621, 0.5824], ["Si", 0.0113, 0.387, 0.7305], ["O", 0.862, 0.0586, 0.8995], ["O", 0.8354, 0.0758, 0.8052], ["O", 0.7997, 0.7639, 0.5662], ["O", 0.5152, 0.1914, 0.7583], ["O", 0.1794, 0.8803, 0.2509], ["O", 0.8939, 0.975, 0.3276], ["O", 0.4389, 0.4559, 0.9014], ["H", 0.7409, 0.3141, 0.2293], ["H", 0.7373, 0.0206, 0.231], ["H", 0.4716, 0.9514, 0.2437], ["H", 0.7627, 0.7138, 0.2813], ["H", 0.9054, 0.8771, 0.8529], ["H", 0.4849, 0.5409, 0.9137], ["H", 0.2067, 0.5003, 0.8791], ["H", 0.896, 0.1474, 0.895]]}, "structure_after_r2scan": {"lattice_angstrom": [[12.271, 0.0, 0.0], [-6.135, 10.627, 0.0], [0.0, 0.0, 27.116]], "sites_fractional": [["Mo", 0.2078, 0.6766, 0.0708], ["Te", 0.8766, 0.3443, 0.0046], ["Te", 0.8776, 0.3454, 0.137], ["Mo", 0.3769, 0.0111, 0.0715], ["Te", 0.0423, 0.6778, 0.0043], ["Te", 0.042, 0.6763, 0.1379], ["Mo", 0.2076, 0.1764, 0.0719], ["Te", 0.8764, 0.8441, 0.0052], ["Te", 0.8762, 0.8442, 0.1379], ["Mo", 0.3758, 0.5101, 0.0715], ["Te", 0.0425, 0.1765, 0.0047], ["Te", 0.0421, 0.1778, 0.1382], ["Mo", 0.5414, 0.843, 0.0711], ["Te", 0.2098, 0.5101, 0.0047], ["Te", 0.2088, 0.5106, 0.1374], ["Mo", 0.5424, 0.3442, 0.0715], ["Te", 0.2091, 0.0104, 0.0054], ["Te", 0.2099, 0.011, 0.1377], ["Mo", 0.7093, 0.6776, 0.0715], ["Te", 0.3737, 0.3412, 0.0059], ["Te", 0.3752, 0.3434, 0.1381], ["Mo", 0.8765, 0.0111, 0.0714], ["Te", 0.5424, 0.6769, 0.0052], ["Te", 0.5423, 0.6771, 0.1378], ["Mo", 0.7096, 0.1786, 0.071], ["Te", 0.3753, 0.844, 0.0047], ["Te", 0.3743, 0.8421, 0.1372], ["Mo", 0.8764, 0.5116, 0.0708], ["Te", 0.5425, 0.178, 0.0048], ["Te", 0.5439, 0.1789, 0.1375], ["Mo", 0.0427, 0.8431, 0.0717], ["Te", 0.7084, 0.5109, 0.0048], ["Te", 0.7099, 0.511, 0.1377], ["Mo", 0.0432, 0.3434, 0.071], ["Te", 0.7089, 0.0106, 0.0052], ["Te", 0.7086, 0.0111, 0.1367], ["O", 0.437, 0.3928, 0.583], ["O", 0.8296, 0.8768, 0.8345], ["Si", 0.0465, 0.7585, 0.7936], ["O", 0.3744, 0.9597, 0.5689], ["O", 0.9177, 0.311, 0.4121], ["Si", 0.6464, 0.0427, 0.465], ["O", 0.6888, 0.9131, 0.55], ["O", 0.6226, 0.7745, 0.3937], ["O", 0.0743, 0.4348, 0.7785], ["La", 0.4745, 0.5167, 0.6623], ["O", 0.0944, 0.6557, 0.7977], ["La", 0.3214, 0.0002, 0.7361], ["Si", 0.2462, 0.6189, 0.6391], ["O", 0.8318, 0.3592, 0.5318], ["Si", 0.5206, 0.7682, 0.431], ["O", 0.976, 0.7334, 0.7372], ["O", 0.6689, 0.4391, 0.5581], ["Si", 0.2854, 0.5478, 0.3844], ["O", 0.2949, 0.1006, 0.6255], ["O", 0.3374, 0.2686, 0.3579], ["O", 0.7359, 0.2024, 0.6125], ["O", 0.3116, 0.1162, 0.2829], ["O", 0.1419, 0.5391, 0.8683], ["O", 0.3744, 0.2957, 0.4967], ["Si", 0.8119, 0.1059, 0.737], ["O", 0.0677, 0.3216, 0.6918], ["Si", 0.4067, 0.0808, 0.605], ["O", 0.7713, 0.2959, 0.2557], ["Si", 0.0585, 0.2837, 0.5465], ["Si", 0.1412, 0.0263, 0.6305], ["O", 0.8607, 0.4349, 0.6205], ["O", 0.3798, 0.5033, 0.3621], ["O", 0.8603, 0.2599, 0.7382], ["O", 0.0743, 0.3827, 0.5055], ["O", 0.9758, 0.3017, 0.5908], ["O", 0.9353, 0.1777, 0.2715], ["Si", 0.774, 0.9729, 0.8442], ["Si", 0.3006, 0.8027, 0.5634], ["La", 0.7486, 0.6629, 0.7821], ["Si", 0.0675, 0.1882, 0.6996], ["O", 0.3598, 0.5081, 0.5216], ["Si", 0.5323, 0.331, 0.7717], ["O", 0.3102, 0.376, 0.8189], ["Si", 0.3366, 0.3687, 0.5363], ["O", 0.3972, 0.8853, 0.7452], ["O", 0.6815, 0.3817, 0.4686], ["O", 0.6761, 0.6385, 0.6843], ["O", 0.0266, 0.1819, 0.4369], ["Si", 0.8537, 0.3192, 0.5867], ["O", 0.6606, 0.1528, 0.424], ["O", 0.7603, 0.4874, 0.2946], ["Si", 0.3004, 0.2359, 0.298], ["O", 0.9665, 0.1374, 0.5305], ["O", 0.4889, 0.0794, 0.6505], ["O", 0.7038, 0.8437, 0.6356], ["O", 0.2256, 0.6142, 0.6988], ["O", 0.0721, 0.2865, 0.3497], ["O", 0.7001, 0.9882, 0.2697], ["O", 0.9958, 0.7995, 0.4253], ["O", 0.1646, 0.214, 0.7457], ["La", 0.9757, 0.8168, 0.5182], ["O", 0.1945, 0.2956, 0.5599], ["La", 0.5558, 0.8627, 0.768], ["O", 0.2096, 0.5715, 0.3413], ["O", 0.6261, 0.8907, 0.8491], ["Si", 0.9232, 0.0792, 0.4761], ["O", 0.9707, 0.4817, 0.7019], ["O", 0.822, 0.6146, 0.3799], ["O", 0.4149, 0.3362, 0.7404], ["O", 0.5401, 0.9078, 0.4428], ["Si", 0.769, 0.4486, 0.5159], ["La", 0.6718, 0.2688, 0.6922], ["O", 0.3706, 0.6761, 0.415], ["O", 0.2983, 0.4552, 0.7286], ["O", 0.1727, 0.7529, 0.5337], ["O", 0.1276, 0.9202, 0.6737], ["La", 0.5038, 0.2113, 0.4752], ["O", 0.0357, 0.7381, 0.3336], ["O", 0.6822, 0.0489, 0.7066], ["La", 0.6119, 0.9919, 0.6039], ["O", 0.597, 0.0798, 0.5133], ["O", 0.4648, 0.6806, 0.7156], ["O", 0.5464, 0.5796, 0.812], ["O", 0.6676, 0.4349, 0.7514], ["O", 0.7336, 0.8346, 0.7358], ["Si", 0.7494, 0.7905, 0.6822], ["O", 0.9173, 0.9471, 0.4689], ["Si", 0.9941, 0.7879, 0.6822], ["Si", 0.048, 0.3046, 0.4069], ["O", 0.7858, 0.0597, 0.4618], ["O", 0.2971, 0.6261, 0.7906], ["Si", 0.4518, 0.6568, 0.5315], ["O", 0.0283, 0.5993, 0.411], ["O", 0.2857, 0.887, 0.3203], ["O", 0.4136, 0.3802, 0.2832], ["O", 0.9263, 0.7187, 0.8276], ["O", 0.4383, 0.0242, 0.2457], ["O", 0.1689, 0.2197, 0.279], ["O", 0.3234, 0.5537, 0.6235], ["O", 0.3847, 0.7447, 0.5383], ["O", 0.9854, 0.6761, 0.647], ["Si", 0.1496, 0.7781, 0.2952], ["O", 0.5065, 0.3513, 0.8292], ["Si", 0.2922, 0.3414, 0.7613], ["Si", 0.7231, 0.5598, 0.3348], ["O", 0.1746, 0.441, 0.4198], ["O", 0.1258, 0.4151, 0.2671], ["Si", 0.4358, 0.4181, 0.3426], ["Si", 0.4569, 0.452, 0.8409], ["Si", 0.0751, 0.2743, 0.2905], ["Si", 0.9788, 0.6872, 0.3899], ["Si", 0.8112, 0.389, 0.3026], ["Si", 0.6966, 0.7996, 0.5758], ["O", 0.5817, 0.4743, 0.3571], ["O", 0.9615, 0.4559, 0.3104], ["Si", 0.7793, 0.2258, 0.3858], ["Si", 0.1505, 0.5671, 0.81], ["O", 0.7839, 0.1244, 0.35], ["O", 0.4883, 0.2051, 0.5686], ["O", 0.1095, 0.1302, 0.6548], ["O", 0.7468, 0.3177, 0.3541], ["Si", 0.3236, 0.5998, 0.7345], ["Si", 0.9843, 0.5442, 0.6476], ["O", 0.9238, 0.0886, 0.7132], ["La", 0.8312, 0.8464, 0.3895], ["O", 0.7383, 0.6893, 0.3113], ["Si", 0.3074, 0.9843, 0.2738], ["O", 0.8899, 0.5854, 0.5092], ["O", 0.3047, 0.7666, 0.6215], ["O", 0.1026, 0.5555, 0.6172], ["Si", 0.5451, 0.3515, 0.59], ["O", 0.144, 0.655, 0.2697], ["O", 0.5498, 0.6761, 0.5763], ["Si", 0.1097, 0.5227, 0.2964], ["O", 0.569, 0.3586, 0.6476], ["O", 0.1629, 0.8981, 0.7916], ["La", 0.0689, 0.5559, 0.4866], ["Si", 0.8242, 0.0637, 0.3047], ["O", 0.5365, 0.7098, 0.4826], ["O", 0.8954, 0.8325, 0.6693], ["O", 0.0773, 0.9606, 0.5808], ["Si", 0.0013, 0.3801, 0.7273], ["O", 0.8626, 0.0669, 0.8875], ["O", 0.7914, 0.0587, 0.7935], ["O", 0.7953, 0.7611, 0.5591], ["O", 0.5143, 0.1952, 0.7568], ["O", 0.1687, 0.8785, 0.2504], ["O", 0.8766, 0.9803, 0.3283], ["O", 0.4439, 0.4699, 0.8993], ["H", 0.6881, 0.2639, 0.2421], ["H", 0.7145, 0.0047, 0.2347], ["H", 0.4783, 0.9751, 0.2521], ["H", 0.7127, 0.6986, 0.2788], ["H", 0.9082, 0.8915, 0.8484], ["H", 0.4977, 0.5537, 0.9118], ["H", 0.1861, 0.4994, 0.8816], ["H", 0.8594, 0.1419, 0.8946]]}, "definitions": "The barrier for holes is the channel's valence edge less the insulator's, and that for electrons is the insulator's conduction edge less the channel's. By our own rule, the glass's valence edge passes over one filled level for every 20 anions, which in oxides usually puts it 0.2 to 0.7 eV under the highest, and with nitrogen can put it further. Its conduction edge passes over up to as many empty levels that are spread over fewer than ten atoms.", "run_times": ["r²SCAN and HSE06 on the channel in our DFT code, 2 runs (3 to 12 atoms): 17 to 235 s each on 16 vCPUs (AMD EPYC, Intel Xeon).", "melt, quench and vibrations of the glass with PET-MAD, 6 runs (116 atoms): 2,178 to 2,872 s each on 4 vCPUs (AMD EPYC).", "r²SCAN relaxation of the glass in our DFT code, 6 runs (116 atoms): 149 to 492 s each on 16 vCPUs (AMD EPYC).", "levels of the glass in our DFT code, once with HSE06 and twice with dielectric-dependent PBE0, 6 runs (116 atoms): 288 to 485 s each on 16 vCPUs (AMD EPYC, Intel Xeon).", "melt and quench of the film with PET-MAD, 16 runs (157 atoms): 2,256 to 3,420 s each on 4 vCPUs (AMD EPYC).", "relaxation of the sheet on the film with PET-MAD and D3, 16 runs (193 atoms): 603 to 2,028 s each on 4 vCPUs (AMD EPYC).", "r²SCAN+rVV10 relaxation of the stack in our DFT code, 16 runs (193 atoms): 109 to 345 s each on 16 vCPUs (AMD EPYC, Intel Xeon)."]}